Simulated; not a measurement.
{"formula": "Sc3Hf2Al3", "space_group": "Immm", "property": "relaxed structure and formation energy", "method": {"name": "r²SCAN", "program": "dft", "known_error": "On alloys and other crystals with few anions or none in our tests, it missed measured formation enthalpies by 0.05 eV per atom and volumes by 1.5% on average. Its competing phases and elements may have used any of our builds. Put on one zero, their energies agreed within 0.13 meV per atom in nine of ten, but about one magnetic run in fifty ended in another state."}, "notes": ["A learned potential took the relaxation's first steps, and DFT finished it. No distortion of lower symmetry was looked for, except any that an order of spins or orbitals brings, so the crystal may be unstable against one.", "The values with spin–orbit coupling rest on a further run, with no atom moved. All the others leave it out.", "The hull is built from a list of measured and predicted phases of these elements, in the same method. Most of those were relaxed by a learned potential and then loosely by DFT, which in a few left the potential's cell as it was.", "In our tests the cohesive energies of 22 transition metals missed by 0.4 eV per atom on average, and a compound carries its elements' errors in proportion.", "The states at the Fermi level are averaged over about 0.1 eV.", "A label such as Sc1 counts that element's sites, in the structure's order.", "The formation energy is relative to hcp Sc (ferromagnetic in r²SCAN, unlike the real metal; the moments lower that metal by about 40 meV per Sc atom), hcp Hf and fcc Al.", "Our list of phases has no other structure of this formula, so none was compared."], "structure": {"cell": {"a": 3.337, "b": 4.886, "c": 19.83}, "sites": [["Sc", "2a", 0, 0, 0], ["Sc", "4j", 0.5, 0, 0.3757], ["Hf", "4i", 0, 0, 0.2383], ["Al", "2c", 0.5, 0.5, 0], ["Al", "4j", 0.5, 0, 0.1202]], "relaxed_in": "r²SCAN", "before_relaxation": {"source": "a calculated one from the Alexandria database", "space_group": "Immm", "cell": {"a": 3.33, "b": 4.901, "c": 19.91}, "sites": [["Sc", "2a", 0, 0, 0], ["Sc", "4j", 0.5, 0, 0.3757], ["Hf", "4i", 0, 0, 0.2387], ["Al", "2c", 0.5, 0.5, 0], ["Al", "4j", 0.5, 0, 0.1201]]}}, "values": {"formation_energy_eV_per_atom": -0.321, "energy_above_hull_meV_per_atom": 86, "cohesive_energy_eV_per_atom": 4.77, "band_gap_eV": 0.0, "states_at_fermi_level_per_eV_per_atom": 0.55, "unenhanced_sommerfeld_coefficient_mJ_per_K2_per_mol_of_atoms": 1.31, "density_g_per_cm3": 5.88, "volume_Å3_per_atom": 20.21, "magnetic_order": "none", "formation_energy_with_spin_orbit_eV_per_atom": -0.323, "band_gap_with_spin_orbit_eV": 0.0, "states_at_fermi_level_with_spin_orbit_per_eV_per_atom": 0.55, "dimensions_of_bonding": 3, "is_polar": false, "nearest_neighbours_Å": {"Hf–Al": 2.88, "Sc–Al": 2.91}, "neighbours": {"Sc1": "8 Al (4 at 2.91 and 4 at 2.96 Å) and 6 Sc (2 at 3.34 and 4 at 3.47 Å)", "Sc2": "6 Al (4 at 2.96 and 2 at 2.98 Å), 4 Hf (2 at 3.20 and 2 at 3.33 Å) and 4 Sc (2 at 3.34 and 2 at 3.47 Å)", "Hf": "2 Al at 2.88 Å, 6 Hf (4 at 2.99 and 2 at 3.34 Å) and 4 Sc (2 at 3.20 and 2 at 3.33 Å)", "Al1": "8 Sc (4 at 2.96 and 4 at 2.98 Å)", "Al2": "2 Hf at 2.88 Å and 6 Sc (2 at 2.91 and 4 at 2.96 Å)"}, "shortest_distances_of_other_pairs_Å": {"Al–Al": 3.34}, "lowest_mixture_of_other_formulas": [{"formula": "Sc2Al", "space_group": "P6_3/mmc", "share_of_atoms": 0.562, "formation_energy_eV_per_atom": -0.376, "structure_is_from": "the Materials Project"}, {"formula": "Hf4Al3", "space_group": "P6/mmm", "share_of_atoms": 0.438, "formation_energy_eV_per_atom": -0.446, "structure_is_from": "the Materials Project"}], "energy_above_that_mixture_meV_per_atom": 86}, "notes_on_the_results": {"notes": ["No lower state came from starting with parallel or opposed spins."]}, "run_times": {"relaxation_and_ground_state": ["The learned potential PET-MAD, first guess at the structure, which DFT may not use (8 atoms): 17 s on 4 vCPUs (AMD EPYC).", "r²SCAN single point, 9 runs (8 atoms): from 5 s (240 k-points, light settings) to 20 s (192 k-points, spin-polarised, light settings) on 4 vCPUs (AMD EPYC), summing to 1.9 min.", "r²SCAN single point, 4 runs (16 atoms, spin-polarised, light settings): from 13 s (96 k-points) to 23 s (144 k-points) on 16 vCPUs (AMD EPYC), summing to 74 s.", "r²SCAN relaxation (8 atoms, 336 k-points, 6 steps): 13 s on 16 vCPUs (AMD EPYC).", "r²SCAN single point with band energies (8 atoms, 336 k-points, bands at 229 k-points): 10 s on 16 vCPUs (AMD EPYC).", "r²SCAN single point with density of states (8 atoms, 120 k-points, 960-point k-mesh for the density of states): 8 s on 4 vCPUs (AMD EPYC).", "r²SCAN+SOC single point with density of states (8 atoms, 120 k-points, 960-point k-mesh for the density of states): 16 s on 16 vCPUs (AMD EPYC).", "Together these used 39 vCPU-minutes."]}}